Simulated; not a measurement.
{"formula": "Ba2ScO3F", "space_group": "I4mm", "property": "point defect", "of": {"defect": "O on F's site"}, "method": {"name": "r²SCAN supercell at one k-point, searched from several starting structures in PBEsol, relaxed in VASP, given its energies by single points in our DFT code, corrected for its size, and set against HSE06's band edges", "program": "VASP 6.6.1 for the supercells' structures, with our DFT code for their energies, our DFT code for the band edges and the permittivity, and pydefect 0.10.1 for the correction", "known_error": "This sort of defect wasn't checked systematically, but donors' levels deeper than 0.1 eV were 0.4 eV from measured ones on average, and anion vacancies' 0.6 eV, and localised holes were up to 0.8 eV too deep; formation energies were 0.5 eV off for Schottky and Frenkel pairs, nearly all in halides, and a like calculation of neutral oxygen vacancies was 0.8 eV off. All those tests but the oxygen vacancies' had VASP's energies for the supercells, and not our DFT code's. The cells weren't relaxed again in our DFT code, which would usually change the energies only slightly. A capture's relaxation and emission peak are more sensitive to that."}, "notes": ["Charges from +1 to −1 were calculated, in a supercell of 63 atoms whose images lie 11.1 Å apart. There, at one mean-value k-point, away from Γ, VASP relaxed seven defect structures with PBEsol, and then, with r²SCAN, the best at each charge that the defect held. A relaxation stops, often at its first step in the second functional, once it is predicted to gain under 4 meV more in the first or 8 meV in the second, and that gain is counted. One that runs out of steps may have up to 50 meV left. The size correction (after Kumagai and Oba) uses a static permittivity of 12 to 21 by axis.", "The remaining notes are on the crystal's structure and ground state.", "The gap in r²SCAN is typically 20 to 30% too narrow, by our tests."], "caution": "Some of these results are doubtful; see the notes after them.", "structure": {"cell": {"a": 4.148, "c": 13.523}, "sites": [["Ba", "2a", 0, 0, 0], ["Ba", "2a", 0, 0, 0.275], ["Sc", "2a", 0, 0, 0.6258], ["O", "2a", 0, 0, 0.4764], ["O", "4b", 0, 0.5, 0.1447], ["F", "2a", 0, 0, 0.8036]], "relaxed_in": "r²SCAN", "starting_structure": "a calculated one from the Materials Project"}, "values": {"host_band_gap_eV": 5.04, "stable_charges": null, "transition_levels": [{"charges": "0/-1", "above_valence_band_eV": null, "below_conduction_band_eV": null}], "formation_energy_with_fermi_level_at_valence_band_top_eV": {"0": 0.47, "-1": 1.46}, "formation_energy_with_fermi_level_in_mid_gap_eV": -1.06, "growth_for_these_energies": {"favours_the_defect": "most", "chemical_potentials_from_elements_at_0_K_eV": {"O": -1.1, "F": -4.32}, "in_equilibrium_with": ["O₂ gas at 1000 K and 1 bar", "solid BaO from the Materials Project", "solid Ba₃Sc₂O₆ from OQMD"]}, "opposite_growth": {"chemical_potentials_from_elements_at_0_K_eV": {"O": -5.72, "F": -6.28}, "in_equilibrium_with": ["elemental Ba", "solid Ba₃Sc₂O₅F₂ from Alexandria", "solid BaF₂ from the Materials Project"], "adds_to_formation_energy_eV": 2.67}, "unpaired_electrons": {"0": 1, "-1": 0}, "capture_of_a_carrier": {"charge_before": 0, "captures": "electron", "zero_phonon_line_eV": 4.05, "relaxation_energy_eV": 0.99, "mean_phonon_energy_meV": 46, "huang_rhys_factor": 21.6, "classical_barrier_to_nonradiative_capture_eV": 2.38, "emission_peak_if_radiative_eV": 3.06, "emission_width_at_300_K_eV": 0.59}}, "ground_state": {"method": "r²SCAN", "program": "our DFT code", "energy_above_hull_meV_per_atom": 0, "magnetic_order": "none"}, "notes_on_the_results": {"notes": ["Aligned by the mean electrostatic potential, HSE06's valence-band top lies 0.72 eV below r²SCAN's, and its conduction-band bottom 0.35 eV above r²SCAN's, whose gap is 3.97 eV with the supercell's settings. Unless it is said below, a deep level stays put while those edges move, so its depth changes by that edge's shift.", "The formation energies and levels are from single points in our DFT code with r²SCAN, at the same k-point, on the structures that VASP relaxed: the perfect cell's and the defect's at charges of 0 and −1, and also as the trapped hole distorts it. The elements' energies are our DFT code's too, as the chemical potentials are. The structures, the spins, the orbitals that decide which states count and the relaxation that follows a capture are VASP's. So are r²SCAN's own gap and band edges above, and the energy by which the perfect crystal traps a carrier, which therefore compares only roughly with the energies here.", "At the level (0/−1) the hole is localised on a single O (one with 5 Ba and 1 Sc neighbours). Its energy is taken from the orbital that it empties, in the distorted cell with that orbital filled, since r²SCAN would spread it out, and moves with the valence-band top from r²SCAN to HSE06. It isn't known whether the defect can turn positive, since no starting structure put a second hole into the first one's distortion.", "At a charge of −1, it has 1 Sc at 2.17 Å and 5 Ba at 2.64 to 2.89 Å, where F had 1 Sc at 2.40 Å and 5 Ba at 2.66 to 2.96 Å. At a charge of 0 the defect has the localised hole. 65% of its orbital is on one O, with 18% on another O nearby. The first O's bond to Sc, of 2.17 Å, lengthens by 0.12 Å, and its 5 bonds to Ba, of 2.64 to 2.89 Å, change by between −0.06 and +0.18 Å. The O moves 0.18 Å relative to those neighbours.", "At a charge of 0 the defect can capture an electron from the conduction-band bottom, which frees 4.05 eV. The atoms then move, by 2.6 amu^½ Å in mass-weighted distance, and give 0.99 eV to phonons, so the emission peaks at 3.06 eV. Of that relaxation, 0.38 eV is the correction for the cell's size, mostly for the ions' polarisation beyond it. The motion and its forces are only those within the cell. By the forces that set off that motion, the phonons' mean energy is 46 meV, and so the Huang–Rhys factor is 22. That makes the band 0.50 eV wide at half its height in the cold, and 0.59 eV at 300 K. The two states' parabolas cross 2.4 eV up, which is the classical barrier to capture without light. Any error in HSE06's gap passes into these energies. Stiff modes rule the phonons' mean energy, so the Huang–Rhys factor is a lower bound. In our tests in GaN, this method's emission peaks were 0.15 to 0.9 eV too low.", "By this method a hole also traps itself in the perfect crystal, by 0.35 eV, so no more than the rest of its depth binds it to the defect.", "F₂ and O₂ are taken as no richer than at 1000 K and 1 bar, and all else is at 0 K. With the Fermi level less than 3.58 eV below the conduction-band bottom its energy is below zero, so it would form until it had pushed the Fermi level back.", "Only the nearest neighbours are listed, so longer bonds may be left out. HSE06 often makes so wide a gap too narrow, by a few tenths of an eV or, in the widest, by over 2 eV, so levels may lie further from one edge or both than is given, and one just inside the true gap may be missed. The edges' error also passes into the formation energies of charged states, and of those with a shallow or localised carrier.", "Another form of this crystal is 4 meV per atom lower, so this one may be unstable to a distortion that this supercell can't hold.", "At a charge of +1 this O may be lower if it bonds to a chalcogen atom of the host's, which the search didn't try at that charge. So the values that this is likeliest to change aren't given, and the others are for the structures that were found."]}, "run_times": {"this_property": ["Our DFT code, r²SCAN single point (7 atoms, 72 k-points): 5 s on 4 vCPUs (Intel Xeon).", "Our DFT code, HSE06 single point with band energies (7 atoms, 75 k-points, bands at 2 k-points): 17 s on 16 vCPUs (Intel Xeon).", "Our DFT code, r²SCAN single point with band energies (7 atoms, 147 k-points, bands at 4 k-points): 5 s on 4 vCPUs (Intel Xeon).", "Our DFT code, r²SCAN DFPT Γ-point phonons, permittivity and Born charges with their ground state (7 atoms, 72 k-points, further k-points of its own for the field's response): 31 s on 4 vCPUs (AMD EPYC).", "pydefect, finite-size charge corrections, 14 runs: 1 to 4 s each on 4 vCPUs (AMD EPYC), summing to 34 s.", "Our DFT code, r²SCAN single point, 4 runs (63 atoms, 1 k-point): from 16 s (charged cell) to 49 s on 4 vCPUs (Intel Xeon), summing to 2.1 min.", "Our DFT code, r²SCAN single point with band energies (7 atoms, 147 k-points, bands at 19 k-points): 9 s on 4 vCPUs (Intel Xeon).", "Its runs, timed or not, include those on the perfect crystal, and any on an element, but not those behind its hull of competing phases."]}}